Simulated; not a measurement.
{"formula": "CrAu8Zn2", "space_group": "C2/m", "property": "plasma frequency and Fermi velocity", "method": {"name": "r²SCAN", "program": "The DFT code and BoltzTraP2 26.3.1", "known_error": "In our tests on 28 metals, its plasma frequencies missed the measured ones by 13% in the median and were mostly too high, most of all in the magnets Fe and FeSn, at 1.7 and 2.6 times the measured."}, "notes": ["BoltzTraP2 interpolated the bands from 6959 irreducible k-points. The sums over the Fermi surface are at 300 K, without spin–orbit coupling. The plasma frequency is Drude's, unscreened. All electrons are taken to have one mean free path λ, which isn't calculated. Correlations that make electrons heavier are left out.", "These are the figures of the magnetic order that is given, and can change much with that order.", "The remaining notes are on the crystal's structure and ground state.", "r²SCAN puts the magnetic metals Cr, Fe and Co too low in energy beside many of their compounds, so one that has been made can seem unstable, most of all where that element is among its competing phases.", "r²SCAN can give a metal moments that are too large, or that the real one lacks, and can choose the wrong order."], "caution": "The crystal's structure or ground state is in some doubt; see the notes after the results.", "values": {"plasma_frequency_eV": 6.17, "rms_fermi_velocity_1e5_m_per_s": 9.07, "resistivity_times_mean_free_path_1e-16_ohm_m2": 12.3, "lowest_plasma_frequency_eV": 5.92, "highest_plasma_frequency_eV": 6.54, "resistivity_times_mean_free_path_along_best_axis_1e-16_ohm_m2": 11.3, "resistivity_times_mean_free_path_along_worst_axis_1e-16_ohm_m2": 13.1, "spin_polarisation_of_current_percent": 13}, "structure": {"cell": {"a": 14.447, "b": 4.075, "c": 6.597, "beta": 108.91}, "sites": [["Cr", "2a", 0, 0, 0], ["Au", "4i", 0.1033, 0, 0.4593], ["Au", "4i", 0.178, 0, 0.9196], ["Au", "4i", 0.354, 0, 0.7947], ["Au", "4i", 0.4584, 0, 0.2691], ["Zn", "4i", 0.2794, 0, 0.3469]], "relaxed_in": "r²SCAN", "starting_structure": "a calculated one from the Alexandria database"}, "ground_state": {"method": "r²SCAN", "program": "dft", "energy_above_hull_meV_per_atom": 14, "magnetic_order": "ferromagnetic", "kind_of_order_is_decided_in_this_method": false}, "notes_on_the_results": {"notes": ["The plasma frequency is 6.54 eV along b, 6.03 at 2° from the normal to the bc plane and 5.92 at 2° from c, with a root mean square of 6.17.", "The resistivity times λ is 11.3 × 10⁻¹⁶ Ω m² along b, 12.5 at 15° from a and 13.1 at 15° from the normal to the ab plane, with a harmonic mean of 12.3.", "The mean plasma frequency is 4.64 eV for the majority spin and 4.07 eV for the minority spin, which add in squares. In these sums the two spins have 0.18 and 0.12 states per eV and atom, with root-mean-square velocities of 8.79 and 9.47 × 10⁵ m/s. With one relaxation time, the current's spin polarisation is 13%, in favour of the majority spin.", "The remaining notes are on the crystal's structure and ground state.", "The magnetic order is undecided, since the lowest states are too close to rank with confidence."]}, "run_times": {"this_property": ["r²SCAN single point with band energies, 31 runs (11 atoms, 512 k-points, spin-polarised): from 27 s (bands at 435 k-points) to 95 s (bands at 320 k-points) on 16 vCPUs, summing to 30 min.", "BoltzTraP2, band interpolation and Boltzmann transport, 4 runs (11 atoms): from 11 s (10 bands, 121 irreducible k-points) to 36 s (11 bands, 2,481 irreducible k-points) on 4 vCPUs (AMD EPYC), summing to 74 s.", "BoltzTraP2, band interpolation and Boltzmann transport (11 atoms, 11 bands, 6,959 irreducible k-points): 2.3 min on 32 vCPUs (Intel Xeon).", "Together these used 9.4 vCPU-hours."]}}